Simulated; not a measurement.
{"formula": "MgHgSi2As4", "space_group": "I-4", "property": "dielectric response", "method": {"name": "r²SCAN perturbation theory, at 0 K", "program": "dft", "known_error": "In our tests against measurements, in r²SCAN, electronic permittivities of main-group and closed-shell compounds were typically 4% too high (65 crystals), and static ones under 20 were 4% off (85, mostly measured at room temperature)."}, "notes": ["In our tests on crystals that have gaps under 1.5 eV and no Pb or Bi, the electronic permittivity was up to 40% off.", "The indices and the reflectance, at normal incidence, hold well below the gap and above the vibrations, and the polarisability is by Clausius and Mossotti's relation. A single permittivity is a mean over directions, and the single index and the reflectance follow from the mean electronic permittivity. The principal indices are listed lowest first, and the birefringence is their spread.", "Tensors have x along a and y in the plane of a and b, and a Born tensor is that of the atom at its site's listed position, with a row for each direction of the field. An element's sites are numbered in the structure's order.", "The listed frequencies are harmonic, at Γ and transverse, with each degenerate set given once. Stability away from Γ wasn't calculated.", "The static permittivity is for a cell that keeps its shape, so it leaves out any part from a piezoelectric strain.", "The values leave out spin–orbit coupling."], "caution": "Some of these results are doubtful; see the notes after them.", "structure": {"cell": {"a": 5.901, "c": 10.878}, "sites": [["Mg", "2a", 0, 0, 0], ["Hg", "2c", 0, 0.5, 0.25], ["Si", "2b", 0, 0, 0.5], ["Si", "2d", 0, 0.5, 0.75], ["As", "8g", 0.2115, 0.2543, 0.6225]], "relaxed_in": "r²SCAN", "starting_structure": "a calculated one from the Open Quantum Materials Database"}, "values": {"static_permittivity": 14.9, "electronic_permittivity": 11.5, "ionic_permittivity": 3.36, "refractive_index": 3.4, "principal_refractive_indices": [3.348, 3.419, 3.419], "birefringence": 0.07, "reflectance_below_the_gap": 0.297, "electronic_polarisability_Å3_per_formula_unit": 35.2, "static_permittivity_tensor": [[15.3, 0, 0], [0, 15.3, 0], [0, 0, 14.0]], "electronic_permittivity_tensor": [[11.7, 0, 0], [0, 11.7, 0], [0, 0, 11.2]], "born_charges_e": [{"site": "Mg", "mean": 1.97, "tensor": [[2.1, 0.03, 0], [-0.03, 2.1, 0], [0, 0, 1.71]]}, {"site": "Hg", "mean": 2.53, "tensor": [[2.77, -0.02, 0], [0.02, 2.77, 0], [0, 0, 2.04]]}, {"site": "Si1", "mean": 2.1, "tensor": [[1.84, 0.17, 0], [-0.17, 1.84, 0], [0, 0, 2.62]]}, {"site": "Si2", "mean": 1.98, "tensor": [[2.16, 0.57, 0], [-0.57, 2.16, 0], [0, 0, 1.62]]}, {"site": "As", "mean": -2.15, "tensor": [[-2.17, -0.07, 0.18], [0.3, -2.27, -0.2], [-0.03, -0.08, -2.0]]}], "infrared_active_frequencies_cm-1": [48, 54, 125, 127, 167, 190, 283, 292, 364, 369, 386, 388], "permittivity_that_each_adds": [0.9, 0.31, 0.24, 0.0, 0.33, 0.17, 0.13, 0.35, 0.31, 0.03, 0.01, 0.58], "other_optical_frequencies_cm-1": [179, 194, 220], "highest_polar_longitudinal_frequency_cm-1": 403}, "ground_state": {"method": "r²SCAN", "program": "dft", "energy_above_hull_meV_per_atom": 17, "magnetic_order": "none"}, "notes_on_the_results": {"notes": ["The k-mesh may be coarse for the vibrations. It wasn't refined further, since a small error in their forces would change the static permittivity by under 4%.", "The least direct gap is only 1.14 eV in r²SCAN, whose gaps are usually too narrow, so the electronic permittivity and the figures that follow from it may be too large. In our tests r²SCAN's ε∞ was 7% above measurement in GaAs, but 29% in Cu₂O, whose band edge has d states.", "Of the 3.36 that the ions add to the mean permittivity, 0.90 comes from the vibration at 48 cm⁻¹ (kinetic energy 44% As and 43% Hg), 0.58 from that at 388 cm⁻¹ (79% Si and 20% As) and 0.35 from that at 292 cm⁻¹ (79% Mg and 18% As). The polar vibrations' mean frequency, weighted by what each adds and taken over inverse squares, is 78 cm⁻¹.", "The lowest optical vibration's kinetic energy is 44% As and 43% Hg, and the highest one's 79% Si and 20% As.", "The remaining notes are on the crystal's structure and ground state.", "Without spin–orbit coupling, a narrow gap in r²SCAN of a compound of Sb, Te, Hg or Tl can be too wide as well as too narrow."]}, "run_times": {"this_property": ["r²SCAN DFPT Γ-point phonons, permittivity and Born charges with their ground state (8 atoms, 128 k-points, 9×9×9 k-mesh for the density and further k-points of its own for the field's response): 1.9 min on 16 vCPUs (AMD EPYC)."]}}